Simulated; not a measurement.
{"formula": "Sc2Ti4Al3N3", "space_group": "C2/c", "property": "Bader charges", "method": {"name": "r²SCAN, with Bader's analysis of the density", "program": "our DFT code", "known_error": "In our tests on over 100 crystals, our DFT code's and VASP's mean charges of an element differed by 0.01 e in the median, and by about 0.3 e at most, in perchlorates, where our DFT code's match a calculation with all the electrons."}, "notes": ["A Bader charge is not an oxidation state: in a salt it's usually smaller, and in an alloy it also counts how the atoms share the space.", "Our own script averages the atoms' charges, and gives any maximum of the density on a bond between two like atoms of a non-metal or metalloid to those atoms.", "Electrons between the atoms, as in an electride, count as an atom's unless the density has a maximum there."], "structure": {"cell": {"a": 9.271, "b": 5.35, "c": 13.896, "beta": 103.02}, "sites": [["Sc", "8f", 0.0463, 0.0806, 0.8986], ["Ti", "8f", 0.1092, 0.4108, 0.0775], ["Ti", "8f", 0.2269, 0.4192, 0.4225], ["Al", "4e", 0, 0.4471, 0.25], ["Al", "8f", 0.2347, 0.1505, 0.2505], ["N", "4c", 0.25, 0.25, 0], ["N", "8f", 0.0836, 0.251, 0.5]], "relaxed_in": "r²SCAN", "starting_structure": "a calculated one from the Open Quantum Materials Database"}, "values": {"mean_charges_e": {"Sc": 1.6, "Ti": 1.37, "Al": -0.97, "N": -1.92}, "mean_basin_volumes_Å3": {"Sc": 11.0, "Ti": 10.3, "Al": 22.7, "N": 12.2}}, "ground_state": {"method": "r²SCAN", "program": "our DFT code", "energy_above_hull_meV_per_atom": 9, "magnetic_order": "none"}, "run_times": {"this_property": ["Our DFT code, r²SCAN single point with Bader charges (24 atoms, 288 k-points): 29 s on 16 vCPUs (AMD EPYC)."]}}